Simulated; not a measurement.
{"property": "adsorption energy", "adsorbate": "ZrCl4", "adsorbate_name": "zirconium tetrachloride", "adsorbate_formula": "Cl4Zr", "surface": "bare monoclinic HfO₂(-111)", "series": ["Adsorption of compounds of Zr on bare monoclinic HfO₂(-111), changing the ligands", "Adsorption of the compounds MCl4 on bare monoclinic HfO₂(-111), changing the central atom M", "Adsorption of ZrCl4 on bare oxides, changing the oxide", "Adsorption of ZrCl4 on bare HfO₂, changing its form and face", "Adsorption of ZrCl4 on monoclinic HfO₂(-111), changing how the surface is ended"], "definition": "The energy of the slab with one adsorbate, less those of the relaxed clean slab and the free adsorbate, so that a negative one means binding. It has no zero-point, thermal or spin–orbit term.", "method": "Plane-wave PAW DFT, with a dipole correction and Gaussian smearing of 0.01 eV, extrapolated to none. r²SCAN+rVV10 relaxed the slabs at a cutoff of 570 eV with the Γ point. rev-vdW-DF2, RPBE-D3, HSE06-D3 and ωB97M-V are self-consistent single points on those structures, at 510 eV (570 for ωB97M-V). D3 is the dftd3 library's, with zero damping for RPBE and Becke–Johnson damping for HSE06. The free adsorbate is in a box, at Γ. The DFT code's cutoffs are the middle of a smooth edge, and its single points have its search for lower electronic states. The slab's runs have no spin, and that with the adsorbate was tested for a magnetic state.", "slab": "The slab was cut from the bulk crystal, with 3 trilayers, of which the lowest is held. Its back is bare and relaxed. Its cell has 72 O and 36 Hf, and one adsorbate on one side, which is 0.76 per nm².", "search": "The learned potential PET-MAD with D3 and another learned potential proposed poses from 208 starts and 48 further moves. DFT took a few steps in 10 trials, and went on to relax 4. The search was for the whole molecule, and didn't look for its reactions, whose products may lie much lower. Starts were put in contact, so a barrier may lie between the gas and a structure here.", "known_errors": "Against 25 measured energies of small molecules on bare MgO, TiO₂ and ZnO, r²SCAN+rVV10 passed our check. It missed them by 0.12 eV on average (20% of their mean), always binding too strongly, and changes between like cases by 0.08 eV (23%). The other methods' errors in the energies were 9% in rev-vdW-DF2, 17% in RPBE-D3, 24% in HSE06-D3 and 19% in ωB97M-V. None of those adsorbates had Cl or Zr, so this case counts as unchecked. In 76 adsorptions of molecules on silicon and, less often, its oxide and nitride, mostly weak ones, the mean differences from our values corrected to CCSD(T) were 8% (0.05 eV) for r²SCAN+rVV10, 10% for rev-vdW-DF2, 12% for ωB97M-V, 15% for RPBE-D3 and 17% for HSE06-D3. In 70 random cases, two searches that were at least as thorough as this one differed by over 0.05 eV in five (by up to 1.2 eV, or about 50%), and in a sixth only one of them found a minimum with the molecule whole. So a lower structure is missed in a few per cent or more. In 25 cases, 1.3 to 2 times the area moved the energy by 0.02 eV on average (1%), and 0.19 at most. In 27 cases on nine crystalline faces, a slab half as thick again moved it by 0.01 eV on average (1%) and 0.08 at most, but on rutile TiO₂(110) the thickness moved it by up to 0.3 eV (12%).", "doubts": ["Some of these results are doubtful; see the notes after them."], "adsorption_energy_eV": {"r²SCAN+rVV10": -3.5, "rev-vdW-DF2": -2.93, "RPBE-D3": -2.52, "HSE06-D3": -3.76, "ωB97M-V": -3.78}, "agreement": "The 5 functionals agree on the sign. They span 1.26 eV, or 36% of r²SCAN+rVV10's value.", "in_r²SCAN+rVV10": {"geometry": {"about": "A bond here is a distance within 0.4 Å of the sum of two covalent radii, or 0.3 Å with H.", "binding": "Its Zr is bonded to 2 O of the surface; 2 of its Cl are each bonded to 1 Hf of the surface; 1 of its Cl is bonded to 2 Hf of the surface.", "bonds_to_the_surface": {"adsorbate Zr (which had bonds to 4 Cl) to surface O (which had bonds to 2 Hf)": {"ang": [1.99], "bond_index_ICOBI": [0.9]}, "adsorbate Zr (which had bonds to 4 Cl) to surface O (which had bonds to 3 Hf)": {"ang": [2.11], "bond_index_ICOBI": [0.58]}, "adsorbate Cl (which had bonds to 1 Zr) to surface Hf (which had bonds to 6 O)": {"ang": [2.73, 2.74, 2.84, 3.07], "bond_index_ICOBI": [0.38, 0.35, 0.32, 0.19]}}, "height_of_its_lowest_Cl_over_the_outermost_O_ang": 1.06, "its_most_changed_bonds_free_and_adsorbed_ang": {"Zr–Cl": [[2.324, 2.826], [2.323, 2.565], [2.323, 2.553], [2.323, 2.351]]}, "largest_move_in_the_slab_but_for_H_ang": {"Hf": 0.28}, "shortest_distance_to_its_periodic_images_ang": 7.35}, "parts_of_the_energy_eV": {"straining_the_slab": 2.58, "straining_the_adsorbate": 2.97, "joining_the_two_in_those_shapes": -9.05}, "rVV10's_term_within_the_whole_eV": -0.7, "bader_charges_e": {"net_on_the_adsorbate's_atoms": -0.22, "at_its_closest_bonds_before_and_after": {"surface O (which had bonds to 2 Hf)": [-1.25, -1.3], "adsorbate Zr (which had bonds to 4 Cl)": [2.35, 2.5], "surface O (which had bonds to 3 Hf)": [-1.35, -1.36], "adsorbate Cl (which had bonds to 1 Zr)": [-0.59, -0.69]}}, "dipole_of_the_free_adsorbate_debye": 0.01, "shift_of_the_vacuum_level_on_adsorption_eV": 0.79, "vibrations": {"about": "Harmonic and unscaled. The slab is fixed but for atoms bonded to the adsorbate (unless 6.5 or more times as heavy as their partner), so some modes are partly the slab's. The zero-point change is with all of it fixed. The adsorbed list has only modes with over 12% of their kinetic energy on the adsorbate, so it may lack the Zr–O stretching against the surface, in which mostly the slab's lighter atom moves. Modes against the surface are rough, and those under 100 cm⁻¹ aren't listed.", "free_per_cm": [425, 423, 422, 373, 105, 104, 104], "adsorbed_per_cm": [420, 399, 281, 243, 218, 207, 200, 198, 195, 187, 184, 172, 168, 167, 161, 158, 150, 146, 140, 126, 120, 102], "change_of_zero_point_energy_on_adsorption_eV": 0.03}, "other_relaxed_structures": [{"binding": "Its Zr is bonded to 2 O of the surface; 3 of its Cl are each bonded to 1 Hf of the surface.", "closest_bonds": ["adsorbate Zr (which had bonds to 4 Cl) to surface O (which had bonds to 2 Hf), 1.94 Å", "adsorbate Cl (which had bonds to 1 Zr) to surface Hf (which had bonds to 6 O), 2.62 Å"], "energy_from_the_same_zero_eV": -3.48}, {"binding": "Its Zr is bonded to 1 O of the surface; 3 of its Cl are each bonded to 1 Hf of the surface.", "closest_bonds": ["adsorbate Zr (which had bonds to 4 Cl) to surface O (which had bonds to 2 Hf), 1.91 Å", "adsorbate Cl (which had bonds to 1 Zr) to surface Hf (which had bonds to 6 O), 2.72 Å"], "energy_from_the_same_zero_eV": -3.43}], "structure": {"about": "In Å, from the slab's nearest atom, with z along the outward normal.", "cell_ang": [[11.87, 0.0, 0.0], [-4.945, 11.033, 0.0], [0.0, 0.0, 30.0]], "adsorbate": ["Zr 1.56 -0.05 1.25", "Cl 1.25 2.49 1.22", "Cl 4.00 0.66 1.58", "Cl 0.86 -0.48 3.45", "Cl 1.53 -2.86 1.03"], "nearest_atoms_of_the_slab": ["O 0.00 0.00 0.00", "O 2.61 -0.73 -0.45", "Hf 1.51 3.11 -1.42", "Hf 4.02 0.74 -1.16", "Hf 0.88 -4.19 -1.40", "O 2.85 -4.73 -0.77", "O -0.46 2.49 -1.23", "O 3.52 2.75 -0.79", "Hf 3.95 -2.85 -0.87", "O -0.33 -2.39 -1.44", "Hf 0.94 -0.85 -1.74", "O 2.10 -2.61 -2.20", "O 5.14 -1.10 -1.00", "O 0.39 4.86 -1.14", "O 1.92 1.13 -2.01", "O 6.02 1.24 -1.26", "O -1.02 -4.70 -0.92"]}}, "orbital_levels_from_the_vacuum_eV": {"about": "A thin slab's edges differ from a thick crystal's, and may be those of either face. An empty level within 1.2 eV of the vacuum is left out.", "r²SCAN+rVV10": {"clean_slab_over_the_whole_zone": {"highest_filled": -6.84, "lowest_empty": -2.36}, "free_adsorbate": {"highest_filled": -8.67, "lowest_empty": -3.37}, "clean_slab_on_the_mesh": {"highest_filled": -6.86, "lowest_empty": -2.3}, "with_the_adsorbate_on_the_mesh": {"highest_filled": -7.65, "lowest_empty": -3.71, "shares_of_those_on_the_adsorbate": [0.0, 0.7]}}, "HSE06": {"clean_slab_over_the_whole_zone": {"highest_filled": -7.52, "lowest_empty": -1.91}, "free_adsorbate": {"highest_filled": -9.3, "lowest_empty": -3.11}, "with_the_adsorbate_on_the_mesh": {"highest_filled": -8.35, "lowest_empty": -3.37, "shares_of_those_on_the_adsorbate": [0.0, 0.71]}}}, "notes_on_the_results": {"doubts": ["It counts as whole, but has 1 Zr–Cl bond stretched by over 18%, and so has gone part of the way to a reaction."]}, "runs_below": "They are those on the slab with its adsorbate, and any that ran out of memory. The references' had like inputs, and are left out with their warnings. The first steps were stopped after six on purpose, which the DFT code can call a failure.", "run_times": ["relaxations with a learned potential, and not DFT (113 atoms): 31 s on one shared H100.", "search for poses with the learned potential PET-MAD-S 1.6.0 and D3 (113 atoms): 2,148 s on 16 vCPUs (AMD EPYC).", "r²SCAN+rVV10 first steps from several poses in the DFT code, 3 runs (113 atoms): 341 to 522 s each on 8 vCPUs (AMD EPYC).", "r²SCAN+rVV10 relaxation, 3 runs (113 atoms): 143 to 326 s each on 8 vCPUs (AMD EPYC).", "r²SCAN+rVV10 forces at displaced structures, for vibrations, in the DFT code (113 atoms): 3,626 s on 8 vCPUs (AMD EPYC).", "r²SCAN+rVV10 single point, 3 runs (113 atoms): 365 to 839 s each on 8 vCPUs (AMD EPYC, Intel Xeon).", "rev-vdW-DF2 and RPBE single points (113 atoms): 71 s on 8 vCPUs (AMD EPYC).", "HSE06 single point (113 atoms): 28 s on one H200.", "ωB97M-V single point (113 atoms): 37 s on one H200."]}